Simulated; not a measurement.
{"formula": "Ba8NSe3S3", "space_group": "R-3m", "property": "a calculation that gave no result", "of": {"calculation": "magnetocrystalline anisotropy", "settings": {"functional": "r2SCAN", "self-consistent": false}}, "method": {"name": "magnetocrystalline anisotropy, for the crystal as relaxed in r²SCAN+rVV10", "program": "dft"}, "notes": ["The remaining notes are on the crystal's structure and ground state.", "r²SCAN+rVV10 can give a metal moments that are too large, or that the real one lacks, and can choose the wrong order."], "caution": "The crystal's structure or ground state is in some doubt; see the notes after the results.", "structure": {"cell": {"a": 9.058, "c": 22.433}, "sites": [["Ba", "6c", 0, 0, 0.2528], ["Ba", "18h", 0.1517, 0.8483, 0.0732], ["N", "3a", 0, 0, 0], ["Se", "9d", 0.5, 0, 0.5], ["S", "9e", 0.5, 0, 0]], "relaxed_in": "r²SCAN+rVV10", "starting_structure": "a calculated one from the Alexandria database"}, "ground_state": {"method": "r²SCAN+rVV10", "program": "dft", "energy_above_hull_meV_per_atom": 49, "magnetic_order": "ferromagnetic", "kind_of_order_is_decided_in_this_method": false}, "notes_on_the_results": {"notes": ["The anisotropy is not settled, since the spins' response to spin–orbit coupling could not be solved.", "The remaining notes are on the crystal's structure and ground state.", "The magnetic order is undecided, since a rougher run with opposed spins, which are slight within the atomic spheres, ended near or below parallel spins and wasn't followed up.", "The ground state's bands, in r²SCAN+rVV10, touch or overlap only slightly, and that functional can close a real gap."]}, "run_times": {"this_calculation": ["r²SCAN single point with force-theorem magnetic anisotropy, stopped by an error (15 atoms, 4×4×4 k-mesh, spin-polarised): 65 s on 16 vCPUs (AMD EPYC)."]}}